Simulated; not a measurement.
{"formula": "PbAcO2I", "space_group": "P2_1/m", "property": "relaxed structure and formation energy", "method": {"name": "r²SCAN+rVV10", "program": "dft", "known_error": "On compounds with a large volume per atom in our tests, it missed measured formation enthalpies by 0.06 eV per atom and volumes by 1.7% on average."}, "notes": ["A learned potential took the relaxation's first steps, and DFT finished it. No distortion of lower symmetry was looked for, except any that an order of spins or orbitals brings, so the crystal may be unstable against one.", "The values with spin–orbit coupling rest on a further run, with no atom moved. All the others leave it out. In our tests on four compounds of Pb, formation energies lay 0.12 eV per atom below measured enthalpies on average without the coupling, and 0.03 below with it.", "The hull is built from a list of measured and predicted phases of these elements, in the same method. Most of those were relaxed by a learned potential and then loosely by DFT, which in a few left the potential's cell as it was.", "Without spin–orbit coupling, which lowers free atoms of Tl, Pb, Bi and Po, the cohesive energy is too high.", "A label such as O1 counts that element's sites, in the structure's order.", "The formation energy is relative to fcc Pb, fcc Ac, O₂ molecules and solid I₂.", "Our list of phases has no other structure of this formula, so none was compared.", "Actinium has no stable isotope, so this crystal is radioactive.", "The gap in r²SCAN+rVV10 is typically 20 to 30% too narrow, by our tests.", "With spin–orbit coupling a gap in r²SCAN+rVV10 is usually too narrow, so it needn't be nearer the real one than the gap without."], "values": {"formation_energy_eV_per_atom": -2.331, "energy_above_hull_meV_per_atom": 47, "cohesive_energy_eV_per_atom": 5.15, "band_gap_eV": 3.24, "gap_is_direct": false, "least_direct_gap_eV": 3.42, "density_g_per_cm3": 7.31, "volume_Å3_per_atom": 26.93, "magnetic_order": "none", "formation_energy_with_spin_orbit_eV_per_atom": -2.271, "band_gap_with_spin_orbit_eV": 3.05, "least_direct_gap_with_spin_orbit_eV": 3.23, "dimensions_of_bonding": 3, "is_polar": false, "nearest_neighbours_Å": {"Pb–O": 2.31, "Ac–O": 2.42, "Ac–I": 3.5}, "neighbours": {"Pb": "4 O (1 at 2.31, 2 at 2.44 and 1 at 2.47 Å), 2 Pb at 3.71 Å and 1 I at 3.72 Å [2 more I at 3.89 Å]", "Ac": "4 O (3 at 2.42 and 1 at 2.47 Å) and 3 I (1 at 3.50 and 2 at 3.58 Å)", "O1": "3 Pb (1 at 2.31 and 2 at 2.44 Å) and 1 Ac at 2.42 Å", "O2": "3 Ac (2 at 2.42 and 1 at 2.47 Å) and 1 Pb at 2.47 Å", "I": "3 Ac (1 at 3.50 and 2 at 3.58 Å) and 1 Pb at 3.72 Å"}, "shortest_distances_of_other_pairs_Å": {"Pb–Ac": 3.8, "Ac–Ac": 3.88}, "lowest_mixture_of_other_formulas": [{"formula": "AcOI", "space_group": "P4/nmm", "share_of_atoms": 0.429, "formation_energy_eV_per_atom": -3.106, "structure_is_by_analogy": true}, {"formula": "Pb4Ac2O7", "space_group": "P-1", "share_of_atoms": 0.371, "formation_energy_eV_per_atom": -2.223, "structure_is_by_analogy": true}, {"formula": "Pb3O2I2", "space_group": "Pnma", "share_of_atoms": 0.2, "formation_energy_eV_per_atom": -1.105, "structure_is_from": "the Materials Project"}], "energy_above_that_mixture_meV_per_atom": 47}, "structure": {"cell": {"a": 7.786, "b": 4.296, "c": 8.392, "beta": 106.35}, "sites": [["Pb", "2e", 0.1481, 0.25, 0.416], ["Ac", "2e", 0.1635, 0.25, 0.9164], ["O", "2e", 0.0061, 0.25, 0.6239], ["O", "2e", 0.9849, 0.25, 0.118], ["I", "2e", 0.5499, 0.25, 0.7825]], "relaxed_in": "r²SCAN+rVV10", "before_relaxation": {"source": "a calculated one from the Alexandria database", "space_group": "P2_1/m", "cell": {"a": 7.917, "b": 4.357, "c": 8.528, "beta": 106.82}, "sites": [["Pb", "2e", 0.1456, 0.25, 0.416], ["Ac", "2e", 0.1606, 0.25, 0.9179], ["O", "2e", 0.0087, 0.25, 0.6267], ["O", "2e", 0.9827, 0.25, 0.1147], ["I", "2e", 0.5462, 0.25, 0.787]]}}, "notes_on_the_results": {"notes": ["Through its 4 O and 1 I, Pb shares edges with 2 Pb and 3 Ac, and corners with 2 Pb (Pb–O–Pb 124°) and 3 Ac. Through its 4 O and 3 I, Ac shares edges with 3 Pb and 6 Ac, and corners with 3 Pb.", "No moments survive from a start with parallel spins.", "The band gap is indirect, from the zone-boundary point k = (0.5, 0, −0.5) to the zone-boundary point k = (0, 0, 0.5). The least direct gap lies at a point near k = (0.1, 0, 0.4). Here k is in the reciprocal axes of the conventional cell."]}, "run_times": {"relaxation_and_ground_state": ["The learned potential PET-MAD, first guess at the structure, which DFT may not use (10 atoms): 10 s on 4 vCPUs (AMD EPYC).", "r²SCAN+rVV10 single point, 2 runs (10 atoms): 34 s (24 k-points) and 90 s (36 k-points, spin-polarised) on 4 vCPUs (Intel Xeon).", "r²SCAN+rVV10 single point (10 atoms, 144 k-points): 20 s on 16 vCPUs (Intel Xeon).", "r²SCAN+rVV10 relaxation (10 atoms, 36 k-points, 7 steps): 33 s on 16 vCPUs (AMD EPYC).", "r²SCAN+rVV10 single point with band energies (10 atoms, 36 k-points, bands at 97 k-points): 17 s on 16 vCPUs (Intel Xeon).", "r²SCAN+rVV10 single point with band energies, 2 runs (10 atoms, 36 k-points): 24 s (bands at 11 k-points) and 58 s (bands at 33 k-points) on 4 vCPUs (Intel Xeon).", "r²SCAN+rVV10+SOC single point with band energies, 2 runs (10 atoms, 24 k-points): 57 s (bands at 15 k-points) and 9.5 min (with a search for the band edges over many further k-points) on 16 vCPUs (Intel Xeon).", "Together these used 3.3 vCPU-hours."]}}